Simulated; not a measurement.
{"formula": "SrRh2As2", "space_group": "P4/nmm", "property": "electric field gradients and quadrupole couplings", "method": {"name": "r²SCAN", "program": "dft", "known_error": "In our tests on 74 crystals, none a known magnet or with a U, 83 quadrupole couplings lay typically 10% from the measured ones, but small ones can be far off, and in four salts with nearly degenerate d orbitals Fe's Mössbauer splittings were mostly 1.6 to 3 times too large."}, "notes": ["The gradients are for atoms at rest. Vzz is the tensor's principal value of largest size. A coupling is the size of eQVzz/h, for the isotope's tabulated quadrupole moment Q (Stone, IAEA, INDC(NDS)-0833, 2021). A site's number counts its element's sites in the structure's order.", "The gradients are those of the magnetic state, whose order, uneven filling of the orbitals or slight distortion can give a site a gradient or an asymmetry that the structure's symmetry forbids. Where it makes a site's atoms differ, the largest is given. An NQR line leaves out the hyperfine field of that order, which would split it."], "caution": "Some of these results are doubtful; see the notes after them.", "structure": {"origin_choice": 2, "cell": {"a": 4.351, "c": 9.926}, "sites": [["Sr", "2c", 0.25, 0.25, 0.2566], ["Rh", "2a", 0.75, 0.25, 0], ["Rh", "2c", 0.25, 0.25, 0.6173], ["As", "2b", 0.75, 0.25, 0.5], ["As", "2c", 0.25, 0.25, 0.8703]], "relaxed_in": "r²SCAN", "starting_structure": "a calculated one from the Open Quantum Materials Database"}, "values": {"sites": {"Sr": {"Vzz_1e21_V_per_m2": 0.21, "asymmetry": 0.0, "isotope": "87Sr", "quadrupole_coupling_size_MHz": 1.52, "highest_NQR_line_MHz": 0.254}, "Rh1": {"Vzz_1e21_V_per_m2": -1.84, "asymmetry": 0.0}, "Rh2": {"Vzz_1e21_V_per_m2": -3.49, "asymmetry": 0.0}, "As1": {"Vzz_1e21_V_per_m2": -11.7, "asymmetry": 0.0, "Vzz_axis": "along c", "isotope": "75As", "quadrupole_coupling_size_MHz": 88.3, "highest_NQR_line_MHz": 44.2}, "As2": {"Vzz_1e21_V_per_m2": -2.1, "asymmetry": 0.0, "Vzz_axis": "along c (towards a neighbouring Rh)", "isotope": "75As", "quadrupole_coupling_size_MHz": 15.8, "highest_NQR_line_MHz": 7.88}}}, "ground_state": {"method": "r²SCAN", "program": "dft", "energy_above_hull_meV_per_atom": 48, "magnetic_order": "ferromagnetic", "kind_of_order_is_decided_in_this_method": false}, "notes_on_the_results": {"notes": ["By Löwdin's projections, As1's p orbital along the axis of Vzz holds 1.29 electrons, and the two across it 1.08 each on average; As2's p orbital along the axis of Vzz holds 1.18 electrons, and the two across it 1.17 each on average. These counts move charge from anions to cations, so they compare only between sites with like neighbours, and to about 0.03 electron. In our tests such counts followed large changes of a gradient, but not always those of about 10%.", "At Sr, Rh1 and Rh2, a coarser mesh of k-points may change the gradient by up to a quarter, or by 0.04 × 10²¹ V/m² where it is small.", "The remaining notes are on the crystal's structure and ground state.", "The crystal lies 48 meV per atom above another structure of this formula, one from our own calculations in space group P2_1/c.", "Another structure of this formula, one from the Materials Project in space group I4/mmm, lies 41 meV per atom below the crystal.", "The magnetic order is undecided, since the lowest states are too close to rank with confidence. DFT often gives a metal weak moments that the real one lacks, so this one's may not be real."]}, "run_times": {"this_property": ["r²SCAN single point with electric field gradients, 2 runs (10 atoms, spin-polarised): 29 s (968 k-points) and 77 s (2,250 k-points) on 16 vCPUs (Intel Xeon).", "r²SCAN single point (10 atoms, 512 k-points, spin-polarised): 49 s on 16 vCPUs (Intel Xeon).", "Together these used 41 vCPU-minutes."]}}